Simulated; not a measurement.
{"formula": "Ga27As25N2", "space_group": "P1", "property": "Bader charges", "method": {"name": "r²SCAN, with Bader's analysis of the density", "program": "our DFT code", "known_error": "In our tests on over 100 crystals, our DFT code's and VASP's mean charges of an element differed by 0.01 e in the median, and by about 0.3 e at most, in perchlorates, where our DFT code's match a calculation with all the electrons."}, "notes": ["Sites are numbered by element in the order of the structure's list, and are given only where an element's atoms differ by 0.05 e or more.", "A Bader charge is not an oxidation state: in a salt it's usually smaller, and in an alloy it also counts how the atoms share the space.", "Our own script averages the atoms' charges, and gives any maximum of the density on a bond between two like atoms of a non-metal or metalloid to those atoms."], "caution": "The crystal's structure or ground state is in some doubt; see the notes after the results.", "values": {"mean_charges_e": {"Ga": 0.82, "As": -0.77, "N": -1.5}, "charges_of_unlike_sites_e": {"Ga1": 0.77, "Ga2": 0.97, "Ga3": 0.75, "Ga4": 0.76, "Ga5": 0.76, "Ga6": 0.98, "Ga7": 0.77, "Ga8": 0.75, "Ga9": 0.77, "Ga10": 1.15, "Ga11": 0.77, "Ga12": 0.76, "Ga13": 0.76, "Ga14": 0.76, "Ga15": 0.98, "Ga16": 0.98, "Ga17": 0.77, "Ga18": 0.76, "Ga19": 0.97, "Ga20": 0.76, "Ga21": 0.75, "Ga22": 0.75, "Ga23": 0.76, "Ga24": 0.75, "Ga25": 0.97, "Ga26": 0.77, "Ga27": 0.76}, "mean_basin_volumes_Å3": {"Ga": 16.0, "As": 28.2, "N": 16.2}}, "structure": {"cell": {"a": 6.827, "b": 11.843, "c": 16.241, "alpha": 108.83, "beta": 94.22, "gamma": 106.66}, "sites": [["Ga", "1a", 0, 0, 0], ["Ga", "1a", 0.005, 0.7771, 0.5766], ["Ga", "1a", 0.0441, 0.2537, 0.4523], ["Ga", "1a", 0.0699, 0.5144, 0.889], ["Ga", "1a", 0.1243, 0.7805, 0.3456], ["Ga", "1a", 0.1499, 0.0234, 0.7582], ["Ga", "1a", 0.1917, 0.2962, 0.2286], ["Ga", "1a", 0.2126, 0.5562, 0.6735], ["Ga", "1a", 0.2591, 0.812, 0.1152], ["Ga", "1a", 0.3182, 0.0823, 0.5838], ["Ga", "1a", 0.3308, 0.3274, 0.9962], ["Ga", "1a", 0.3931, 0.5933, 0.4576], ["Ga", "1a", 0.4009, 0.8521, 0.8919], ["Ga", "1a", 0.4479, 0.1089, 0.3432], ["Ga", "1a", 0.4815, 0.3498, 0.7583], ["Ga", "1a", 0.505, 0.9001, 0.6687], ["Ga", "1a", 0.5244, 0.6267, 0.2271], ["Ga", "1a", 0.5962, 0.1507, 0.1204], ["Ga", "1a", 0.6149, 0.3805, 0.5745], ["Ga", "1a", 0.6612, 0.6576, 0.997], ["Ga", "1a", 0.7141, 0.9264, 0.4518], ["Ga", "1a", 0.7398, 0.1815, 0.8907], ["Ga", "1a", 0.7899, 0.4508, 0.3529], ["Ga", "1a", 0.8084, 0.7045, 0.7774], ["Ga", "1a", 0.8335, 0.2269, 0.6674], ["Ga", "1a", 0.8549, 0.9579, 0.2239], ["Ga", "1a", 0.9289, 0.4808, 0.1194], ["As", "1a", 0.0148, 0.3787, 0.9766], ["As", "1a", 0.0763, 0.6492, 0.4355], ["As", "1a", 0.0883, 0.9002, 0.8571], ["As", "1a", 0.1325, 0.1536, 0.3103], ["As", "1a", 0.1541, 0.406, 0.748], ["As", "1a", 0.2092, 0.6773, 0.203], ["As", "1a", 0.2795, 0.1946, 0.0863], ["As", "1a", 0.3216, 0.4477, 0.5386], ["As", "1a", 0.3472, 0.7101, 0.9742], ["As", "1a", 0.3971, 0.9792, 0.4354], ["As", "1a", 0.4203, 0.222, 0.8521], ["As", "1a", 0.4722, 0.4912, 0.3146], ["As", "1a", 0.4891, 0.755, 0.7508], ["As", "1a", 0.5375, 0.0068, 0.2018], ["As", "1a", 0.6102, 0.5227, 0.0847], ["As", "1a", 0.6573, 0.7968, 0.542], ["As", "1a", 0.6817, 0.0472, 0.9783], ["As", "1a", 0.7248, 0.3015, 0.4318], ["As", "1a", 0.7456, 0.5539, 0.8536], ["As", "1a", 0.8043, 0.8224, 0.3113], ["As", "1a", 0.819, 0.0811, 0.747], ["As", "1a", 0.8753, 0.3468, 0.2084], ["As", "1a", 0.8992, 0.5998, 0.6399], ["As", "1a", 0.942, 0.8552, 0.0813], ["As", "1a", 0.9883, 0.1222, 0.5424], ["N", "1a", 0.2452, 0.9448, 0.6452], ["N", "1a", 0.5618, 0.2589, 0.6445]], "relaxed_in": "r²SCAN", "starting_structure": "a calculated one from the Open Quantum Materials Database"}, "ground_state": {"method": "r²SCAN", "program": "our DFT code", "energy_above_hull_meV_per_atom": 58, "magnetic_order": "none"}, "notes_on_the_results": {"notes": ["The remaining notes are on the crystal's structure and ground state.", "In r²SCAN, a gap as narrow as this crystal's is often half the real one, or less."]}, "run_times": {"this_property": ["Our DFT code, r²SCAN single point with Bader charges (54 atoms, 48 k-points): 5.7 min on 16 vCPUs (Intel Xeon)."]}}